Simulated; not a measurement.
{"formula": "CaHfS3", "space_group": "Pnma", "property": "Seebeck coefficient against doping and temperature", "of": {"carriers": "electrons"}, "method": {"name": "Boltzmann equation at a constant relaxation time, on r²SCAN's bands with spin–orbit coupling", "program": "The DFT code and BoltzTraP2 26.3.1", "known_error": "In our only tests with gaps over 1 eV in r²SCAN, on three oxides and TiCoSb, whose gaps reach 2.2 eV, it fell short of all 14 measured coefficients, typically by a third. Our checks add no k-points between the lines that a note describes, so a value can occasionally be off by several times what they show, above all where many bands cross near an edge, as in a supercell."}, "notes": ["Each mass is that of one parabolic band with as many electrons and the same conductivity or Seebeck coefficient.", "The values without an axis are for grains of all orientations side by side.", "While one sign of carrier conducts, the coefficient depends on how the relaxation time changes with energy, and not on its length. The second set of values has scattering in proportion to the density of states, which in doped crystals missed measurements by more, nearly always falling short, and sometimes had the wrong sign.", "The highest power factor is sought among the dopings of 10¹⁷ to 10²¹ per cm³ that give the coefficient the carriers' own sign, and leave the Fermi level within 0.5 eV of the gap.", "Doping only moves the Fermi level in the static crystal's bands, which is crude at 10²¹ per cm³. Phonon drag and polarons are left out, and whether the crystal can be so doped or so heated isn't calculated.", "The remaining notes are on the crystal's structure and ground state.", "The gap in r²SCAN is typically 20 to 30% too narrow, by our tests."], "values": {"net_doping_per_cm3": [1e+18, 1e+19, 1e+20, 1e+21], "seebeck_coefficient_microvolt_per_K": {"300 K": [-509, -325, -190, -59], "600 K": [-663, -466, -277, -103], "900 K": [-716, -517, -322, -134]}, "seebeck_coefficient_with_scattering_by_density_of_states_microvolt_per_K": {"300 K": [-367, -181, -62, -46], "600 K": [-527, -332, -167, -77], "900 K": [-620, -423, -239, -100]}, "seebeck_coefficient_by_axis_microvolt_per_K": {"a": {"300 K": [-503, -319, -186, -62], "600 K": [-663, -466, -278, -106], "900 K": [-718, -520, -325, -138]}, "b": {"300 K": [-522, -338, -199, -52], "600 K": [-664, -466, -275, -96], "900 K": [-711, -513, -316, -128]}, "c": {"300 K": [-507, -322, -186, -59], "600 K": [-661, -464, -276, -104], "900 K": [-716, -518, -322, -136]}}, "conductivity_over_relaxation_time_1e18_per_ohm_m_s": {"300 K": [0.048, 0.48, 4.6, 42], "600 K": [0.044, 0.44, 4.3, 40], "900 K": [0.041, 0.41, 4.1, 37]}, "conductivity_over_relaxation_time_by_axis_1e18_per_ohm_m_s": {"a": {"300 K": [0.062, 0.6, 5.6, 52], "600 K": [0.055, 0.55, 5.4, 50], "900 K": [0.051, 0.51, 5.1, 48]}, "b": {"300 K": [0.04, 0.4, 4.1, 37], "600 K": [0.039, 0.39, 3.9, 35], "900 K": [0.036, 0.36, 3.6, 32]}, "c": {"300 K": [0.043, 0.42, 4.0, 36], "600 K": [0.038, 0.38, 3.8, 34], "900 K": [0.036, 0.35, 3.5, 33]}}, "undoped_seebeck_coefficient_microvolt_per_K": {"900 K": -228}, "undoped_seebeck_coefficient_with_scattering_by_density_of_states_microvolt_per_K": {"900 K": 279}, "undoped_seebeck_coefficient_by_axis_microvolt_per_K": {"a": {"900 K": -571}, "b": {"900 K": 116}, "c": {"900 K": -298}}, "undoped_conductivity_over_relaxation_time_1e18_per_ohm_m_s": {"900 K": 0.00012}, "undoped_conductivity_over_relaxation_time_by_axis_1e18_per_ohm_m_s": {"a": {"900 K": 0.00012}, "b": {"900 K": 0.00014}, "c": {"900 K": 9.9e-05}}, "undoped_carriers_of_each_sign_per_cm3": {"900 K": 1700000000000000.0}, "fermi_level_above_the_conduction_band_bottom_eV": {"300 K": [-0.07, 0.0, 0.08, 0.22], "600 K": [-0.23, -0.1, 0.02, 0.21], "900 K": [-0.41, -0.23, -0.05, 0.19]}, "conductivity_mass_in_electron_masses": {"300 K": [0.58, 0.59, 0.62, 0.67], "600 K": [0.64, 0.64, 0.65, 0.71], "900 K": [0.69, 0.69, 0.7, 0.75]}, "seebeck_mass_in_electron_masses": {"300 K": [1.1, 1.2, 1.9, 2.0], "600 K": [1.9, 1.9, 2.0, 1.9], "900 K": [1.9, 1.9, 1.9, 1.7]}, "highest_power_factor_over_relaxation_time_1e10_W_per_m_K2_s": {"300 K": 22, "600 K": 49, "900 K": 71}, "doping_at_that_power_factor_per_cm3": {"300 K": 3e+20, "600 K": 5e+20, "900 K": 7e+20}, "seebeck_coefficient_at_that_power_factor_microvolt_per_K": {"300 K": -126, "600 K": -156, "900 K": -167}, "gap_of_these_bands_eV": 1.77}, "structure": {"cell": {"a": 6.999, "b": 9.562, "c": 6.533}, "sites": [["Ca", "4c", 0.0908, 0.25, 0.4681], ["Hf", "4a", 0, 0, 0], ["S", "4c", 0.4672, 0.25, 0.622], ["S", "8d", 0.1911, 0.5616, 0.6841]], "relaxed_in": "r²SCAN", "starting_structure": "a calculated one from the Materials Project"}, "ground_state": {"method": "r²SCAN", "program": "dft", "energy_above_hull_meV_per_atom": 30, "magnetic_order": "none"}, "notes_on_the_results": {"notes": ["The bands have a gap of 1.77 eV, against a gap of 1.83 eV without spin–orbit coupling.", "Within 0.3 eV of their bottom, the conduction bands have minima at Γ (one valley), at Γ (one valley, 0.05 eV higher), at the zone-boundary point k = (0.5, 0, 0.5) (one valley, shared by 2 bands, 0.10 eV higher) and at Γ (one valley, 0.20 eV higher). Here k is in the reciprocal axes of the conventional cell. Valleys with a barrier of under 15 meV between them count as one. Where two bands cross, the interpolation can make the crossing look like a valley.", "The sums count the calculated bands' states within 1.2 eV of the band edges, with BoltzTraP2's limit on the Fermi function's argument (fd._FD_XMAX) set to 60. For the second set, our script finds the mean squared velocity at each energy in bins of 0.005 meV, on up to eight randomly shifted k-meshes.", "BoltzTraP2 interpolated the bands from 606 k-points that symmetry leaves distinct, and misses further points near the edges by about 1 meV. The crystal's lattice planes lie up to 9.6 Å apart, so each k-point near a band edge was put on a line of 12 across the zone, at right angles to those planes. As a check, the sums were repeated with lines of half as many, and with a Fourier series that is smoother from one line to the next, each time with other random shifts. That changes the given tables of Seebeck coefficients and conductivities by 4% or less, with a coefficient's size taken as at least 86 μV/K and at most 500.", "The undoped values hang on the gap, and the coefficient above all on the assumption that electrons and holes have the same relaxation time. At 900 K the two sets disagree even in its sign, so the bands alone don't settle it. At 900 K they hold only for a perfect crystal, since a real one's defects can outnumber so few carriers. At 300 and 600 K so few carriers cross the gap that they aren't given."]}, "run_times": {"this_property": ["r²SCAN+SOC single point with band energies, 3 runs (20 atoms, 24 k-points): from 33 s (bands at 26 k-points) to 2.4 min (bands at 134 k-points) on 16 vCPUs (AMD EPYC), summing to 4.0 min.", "r²SCAN+SOC single point with band energies, 3 runs (20 atoms, 24 k-points): from 5.2 min (bands at 133 k-points) to 7.0 min (bands at 132 k-points) on 16 vCPUs (Intel Xeon), summing to 19 min.", "BoltzTraP2, band interpolation and Boltzmann transport, 3 runs (20 atoms, 19 bands): from 12 s to 17 s (both of those: 606 irreducible k-points) on 4 vCPUs (AMD EPYC), summing to 44 s.", "BoltzTraP2, band interpolation and search for valleys (20 atoms, 19 bands, 214 irreducible k-points): 3 s on 4 vCPUs (AMD EPYC).", "Together these used 6.2 vCPU-hours."]}}